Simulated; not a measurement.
{"formula": "KFePuS3", "space_group": "P2_1/m", "property": "refractive index and optical absorption", "method": {"name": "r²SCAN+rVV10 by independent particles, moved to HSE06's gap, without excitons, local fields, phonons or spin–orbit coupling", "program": "dft", "known_error": "In our test on PbTe, whose gap spin–orbit coupling nearly closes, this method falsely made it a solar cell of 28% efficiency."}, "notes": ["Spin–orbit coupling, which is left out, splits a partly filled f shell, and may change the gap and this spectrum markedly.", "HSE06 can open a false gap in a magnetic chalcogenide, pnictide or intermetallic compound of V, Cr, Fe, Co or Ni that is really a metal, or make a real gap far too wide: in one of our tests three times the measured one.", "The onsets share the error of HSE06's gap. We have no test on such magnets, and in our tests on four magnetic dioxides of actinides HSE06 missed the measured gap by 0.3 eV on average.", "The remaining notes are on the crystal's structure and ground state.", "A partly filled 5f shell has several states in r²SCAN, and a calculation can end in one that is up to 0.1 eV per atom above the lowest, with another gap and another ranking of the magnetic orders.", "r²SCAN puts the filled 5f levels of plutonium too high and the empty ones too low, so the real gap may be much wider than r²SCAN's.", "r²SCAN+rVV10 can choose the wrong magnetic order, or give one to a crystal that really has none."], "caution": "Some of these results are doubtful; see the notes after them.", "structure": {"cell": {"a": 8.825, "b": 3.96, "c": 9.051, "beta": 105.32}, "sites": [["K", "2e", 0.1919, 0.25, 0.2222], ["Fe", "2e", 0.0715, 0.25, 0.5872], ["Pu", "2e", 0.6649, 0.25, 0.1606], ["S", "2e", 0.1164, 0.25, 0.847], ["S", "2e", 0.5518, 0.25, 0.8448], ["S", "2e", 0.8015, 0.25, 0.4798]], "relaxed_in": "r²SCAN+rVV10", "starting_structure": "a calculated one from the Alexandria database"}, "values": {"refractive_index_at_long_wavelengths": 2.45, "electronic_permittivity": 6.08, "refractive_index_at_589_nm": 3.17, "refractive_index_at_589_nm_by_polarisation": {"at 32° from c": 2.2, "along b": 3.33, "at 48° from a": 3.99}, "birefringence_at_long_wavelengths": 0.701, "birefringence_at_589_nm": 1.789, "abbe_number": null, "onset_of_direct_absorption_at_1_per_μm_eV": 1.86, "onset_above_band_gap_eV": 0.46, "onset_of_direct_absorption_at_10_per_μm_eV": 2.08, "direct_absorption_at_589_nm_per_μm": 14, "efficiency_of_an_ideal_solar_cell_0.5_μm_thick_by_direct_absorption_percent": 18.0}, "ground_state": {"method": "r²SCAN+rVV10", "program": "dft", "energy_above_hull_meV_per_atom": 42, "magnetic_order": "antiferromagnetic", "kind_of_order_is_decided_in_this_method": false}, "notes_on_the_results": {"notes": ["Spin–orbit coupling takes much of r²SCAN+rVV10's gap, so this spectrum, which lacks it, may be far from the real one.", "Every transition is moved up by 1.53 eV, which makes the least direct gap 1.86 eV, as in HSE06. The band gap in HSE06 is 1.40 eV, and without phonons nothing is absorbed between the two.", "The transition across r²SCAN+rVV10's least direct gap is weak: its Kane energy 2|p|²/m is 0.01 eV, as a mean over polarisations. The first transition at that point whose mean Kane energy is 1 eV or more lies 2.77 eV higher.", "Some polarisation reaches 1 per μm at 1.86 eV, and at 2.12 eV all of them do, a spread of 0.26 eV. The first polarisation lies at 51° from c and the last at 28° from c, 79° apart.", "Up to 9 eV, the mean ε₂, smoothed by 0.1 eV, has peaks of 5.4 at 2.5 eV and 4.4 at 7.3 eV.", "Light of 589 nm lies above the direct gap, so the index there is the real part of a complex one, which we haven't tested and which can change fast with the wavelength. The mean index doesn't rise from 656 nm to 486, where it is 3.13 and 2.60, so it has no Abbe number.", "The mean indices, the absorption, its onsets and the efficiency are from n and k averaged over the three principal polarisations, whose permittivities are the eigenvalues of the complex tensor. The electronic permittivity is the mean of those eigenvalues in the static limit, and so needn't be the mean index squared. At 589 nm the three polarisations have indices of 2.20, 3.33 and 3.98, and coefficients 4πk/λ of 0.93, 12 and 30 per μm. The onsets that are given for single polarisations are for linear ones, which needn't be these. Where the polarisations differ much, a real film or powder can be far from their mean, depending on its grains' size and orientation.", "Sunlight (AM1.5G) offers 33.0 mA/cm² above the band gap of 1.40 eV, of which a film 500 nm thick on a mirror, with no reflection at its front, absorbs 18.0 by direct transitions. With only the radiative loss of a perfect absorber with that gap, a film's efficiency would be 18.0%. With so indirect a gap a real film also absorbs with a phonon's help, as silicon does, and could be far more efficient. That is as uncertain as the absorption near the edge.", "The shift exceeds the gap that it corrects, so the strength of the absorption near the edge is uncertain. Where that absorption is strong, the index is uncertain too, even at long wavelengths. In a magnet one shift for all transitions is crude, and those within an ion's own shell, which colour many such crystals, are missing. With Pu, spin–orbit coupling could lower the edge by anything from almost nothing to about 1.2 eV, and no value from this spectrum is corrected for that. If p, d or f levels of Pu form a band edge, spin–orbit coupling mixes them, which can brighten a weak or forbidden transition, though not one that parity forbids, and can shrink the spread between polarisations. r²SCAN+rVV10 misplaces the f levels of Pu, so the transitions from or to them are unreliable.", "The remaining notes are on the crystal's structure and ground state.", "The ground state's moments on plutonium are the spins alone, without the orbital moments that spin–orbit coupling brings. The real moments on plutonium, and their order, may be quite different, or they may vanish.", "The magnetic order is undecided, since the lowest states are too close to rank with confidence."]}, "run_times": {"this_property": ["HSE06 single point with band energies, 2 runs (24 atoms, 18 k-points, bands at 9 k-points, spin-polarised): 31 to 35 min each on 32 vCPUs (Intel Xeon).", "PBEsol+U single point, 2 runs (24 atoms, 6 k-points, spin-polarised): 75 s to 3.5 min each on 4 vCPUs (Intel Xeon).", "PBEsol+U search for the lowest filling of the orbitals (24 atoms, 6 k-points, spin-polarised, light settings): 14 min on 4 vCPUs (Intel Xeon).", "r²SCAN+rVV10 single point with independent-particle optics (24 atoms, 144 k-points, 179 empty bands, k·p interpolation between the k-points, spin-polarised): 2.8 h on 16 vCPUs (Intel Xeon).", "r²SCAN+rVV10 single point with independent-particle optics (24 atoms, 144 k-points, 1 k-point for the optics, 99 empty bands, spin-polarised): 8.0 min on 32 vCPUs (Intel Xeon).", "Together these used 86 vCPU-hours."]}}